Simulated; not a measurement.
{"formula": "La6CoIrSn2", "space_group": "C2/m", "property": "orbital make-up of the electronic states", "method": {"name": "r²SCAN, with Löwdin's projections of the states", "program": "our DFT code", "known_error": "In our tests on 61 crystals, our DFT code and VASP agreed within 0.05 eV on a centre and 1 point on a share nine times in ten, but another choice of orbitals often changes a share by 10 to 60% of itself, and typically moves a centre by 0.1 eV, or by 0.3 for an early metal's d and 0.7 for a metal's p."}, "notes": ["Our DFT code projects the states on free atoms' orbitals, made orthogonal by Löwdin's method, and our own script averages over energy, so counts and shares are approximate.", "A shell's centre is the mean energy of the middle 80% of its filled states, over all its element's atoms, and its marks are the means around their 10% and 90% points. Its count includes its share of the bonds, so a formally empty shell has one too.", "Energies are from the Fermi level, and states are counted down to −12 eV, or −17 for La 5d, Sn 5s and Sn 5p. A shell may have gaps between its marks, so its centre is a mean and needn't be a level. Weight in a distant band can pull a mark far out, and the centre too.", "Densities of states are of both spins, and are converged to about 5%, except beside narrow peaks and in dips. Those at the Fermi level are averaged over about 0.1 eV, so beside a steep edge they take in its tail.", "The rest of the states lies in shells that aren't named, such as most elements' outer s, or in no orbital, as between the atoms. Most metals' empty p shells aren't projected on, so their neighbours' counts and shares take in part of that weight.", "The d shell of La is wide enough to take in part of the neighbours' states, so its weight in the filled states and at the Fermi level can be too high.", "The f shell of La is empty in the free atom, so its count is mixed in from other states, and its weight in the filled states and at the Fermi level depends much on the projection.", "These states are calculated without spin–orbit coupling, which would split Ir 5d and Sn 5p.", "The remaining notes are on the crystal's structure and ground state.", "r²SCAN puts the magnetic metals Cr, Fe and Co too low in energy beside many of their compounds, so one that has been made can seem unstable, most of all where that element is among its competing phases."], "values": {"filled_shells": {"La 5d": {"electrons_per_atom": 2.1, "centre_eV": -2.03, "lower_mark_eV": -4.2, "upper_mark_eV": -0.3}, "La 4f": {"electrons_per_atom": 0.2, "centre_eV": -1.68, "lower_mark_eV": -3.5, "upper_mark_eV": -0.3}, "Co 3d": {"electrons_per_atom": 7.9, "centre_eV": -2.1, "lower_mark_eV": -2.7, "upper_mark_eV": -1.4}, "Ir 5d": {"electrons_per_atom": 7.9, "centre_eV": -3.35, "lower_mark_eV": -3.7, "upper_mark_eV": -2.1}, "Sn 5s": {"electrons_per_atom": 1.5, "centre_eV": -6.85, "lower_mark_eV": -7.0, "upper_mark_eV": -6.6}, "Sn 5p": {"electrons_per_atom": 3.1, "centre_eV": -1.5, "lower_mark_eV": -2.4, "upper_mark_eV": -0.9}}, "states_at_the_fermi_level_per_eV_per_atom": 0.62, "mean_states_per_eV_per_atom_in_ranges_from_the_fermi_level": {"−1.5 to 0 eV": 0.75, "−0.3 to 0 eV": 0.59, "0 to 0.3 eV": 0.82, "0 to 1.5 eV": 1.12}, "shares_at_the_fermi_level_percent": {"La 5d": 65, "La 4f": 8, "Sn 5p": 5, "Co 3d": 4, "Ir 5d": 2, "the rest": 16}, "states_at_the_fermi_level_per_eV_per_atom_of_its_element": {"La 5d": 0.67, "La 4f": 0.08, "Co 3d": 0.22, "Ir 5d": 0.11, "Sn 5s": 0.013, "Sn 5p": 0.17}}, "structure": {"cell": {"a": 13.248, "b": 7.485, "c": 7.643, "beta": 122.34}, "sites": [["La", "4i", 0.2551, 0, 0.3268], ["La", "8j", 0.0391, 0.241, 0.8019], ["Co", "2a", 0, 0, 0], ["Ir", "2d", 0, 0.5, 0.5], ["Sn", "4i", 0.2581, 0, 0.7695]], "relaxed_in": "r²SCAN", "starting_structure": "a calculated one from the Alexandria database"}, "ground_state": {"method": "r²SCAN", "program": "our DFT code", "energy_above_hull_meV_per_atom": 106, "magnetic_order": "none"}, "notes_on_the_results": {"notes": ["Within 1.5 eV of the Fermi level the density of states, per eV and atom and averaged over about 0.1 eV, is highest (1.91) at the upper end of that range. Within 1.5 eV of the Fermi level it is lowest (0.23) at −0.80 eV.", "The remaining notes are on the crystal's structure and ground state.", "The crystal's relaxation began in space group P-1 with 10 atoms in the primitive cell, and ended within 0.03 Å of the higher symmetry of space group C2/m."]}, "run_times": {"this_property": ["Our DFT code, r²SCAN single point with density of states (10 atoms, 252 k-points, 1,320-point k-mesh for the density of states): 3.7 min on 16 vCPUs (Intel Xeon)."]}}